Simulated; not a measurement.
{"series": "ZrO2 with 2 X on cation sites and 2 F on anion sites, in a cell of 32 formula units, stress-free", "what_changes": "the element X", "about": "These values are gathered from the members' own records, and the series may have further members that aren't given here. A pair of members is compared in the methods that have both. The methods disagree on it if two put it in opposite orders, each by more than any stated margin, and it's otherwise too close to tell if one is within that margin. Signs are counted likewise. A percentage is null where the mean size is within the margin. Agreement between methods doesn't show that they're right.", "quantities": [{"quantity": "the monoclinic (P2₁/c) phase's energy over the polar phase's, in meV per formula unit", "methods_and_checks": ["DFT, from structures that the learned potential PET-MAD proposed. Each semilocal functional has its own relaxations, and any other method is a single point on those of r²SCAN+rVV10. The nearest checks against measurements follow, for r²SCAN+rVV10. The tetragonal phase's energy over the monoclinic's at 0 K, against the heats of that change in hot HfO2 and ZrO2: 28% too high on 2 values (mark 30%); the change is 98% off. This missed our marks. Whether the dopants with which one lab found a high remanent polarisation (Y, La, Sr, Ba, Nd, Sm and Er) favour polar over monoclinic HfO2, at 6.25%, more than those with a low one (Al, Ga, In, Mg, Co and Ni): 42 of 42 pairs go the right way. This met our marks. The order within either group wasn't tested. Which way HfO2's phases move with more Y, Sr, Ba, Mg or Ce, against experiment: 5 of 6 go the right way. This met our marks. The wrong one is Mg's."], "members": [{"member": "Al", "r²SCAN+rVV10": -32.6, "r²SCAN": -47.3, "PBEsol": -49.7, "LDA": -37.4, "HSE06": -60.4}, {"member": "Ga", "r²SCAN+rVV10": -25.5, "r²SCAN": -41.5, "PBEsol": -43.0, "LDA": -28.8, "HSE06": -55.2}, {"member": "Sc", "r²SCAN+rVV10": -32.5, "r²SCAN": -48.5, "PBEsol": -50.9, "LDA": -38.1, "HSE06": -61.7}, {"member": "Y", "r²SCAN+rVV10": -25.8, "r²SCAN": -42.1, "PBEsol": -44.7, "LDA": -31.4, "HSE06": -55.9}, {"member": "La", "r²SCAN+rVV10": -15.0, "r²SCAN": -30.3, "PBEsol": -33.4, "LDA": -19.2, "HSE06": -42.3}, {"member": "Gd", "r²SCAN+rVV10": -23.0, "r²SCAN": -39.0, "PBEsol": -42.0, "LDA": -29.0, "HSE06": -50.7}], "agreement": {"margin": 2.0, "all methods": {"on_each_member's_sign": {"agree": 6, "disagree": 0}, "on_each_pair's_order": {"agree": 12, "disagree": 0, "too_close_to_tell": 3}}, "r²SCAN against r²SCAN+rVV10": {"on_each_member's_sign": {"agree": 6, "disagree": 0}, "on_each_pair's_order": {"agree": 13, "disagree": 0, "too_close_to_tell": 2}, "mean_difference": -15.7, "mean_absolute_difference_as_percent_of_the_mean_size": 61.1, "mean_absolute_difference_in_changes_between_members_as_percent_of_their_mean_size": 8.6}, "PBEsol against r²SCAN+rVV10": {"on_each_member's_sign": {"agree": 6, "disagree": 0}, "on_each_pair's_order": {"agree": 12, "disagree": 0, "too_close_to_tell": 3}, "mean_difference": -18.2, "mean_absolute_difference_as_percent_of_the_mean_size": 70.8, "mean_absolute_difference_in_changes_between_members_as_percent_of_their_mean_size": 11.7}, "LDA against r²SCAN+rVV10": {"on_each_member's_sign": {"agree": 6, "disagree": 0}, "on_each_pair's_order": {"agree": 12, "disagree": 0, "too_close_to_tell": 3}, "mean_difference": -4.92, "mean_absolute_difference_as_percent_of_the_mean_size": 19.1, "mean_absolute_difference_in_changes_between_members_as_percent_of_their_mean_size": 15.8}, "HSE06 against r²SCAN+rVV10": {"on_each_member's_sign": {"agree": 6, "disagree": 0}, "on_each_pair's_order": {"agree": 13, "disagree": 0, "too_close_to_tell": 2}, "mean_difference": -28.6, "mean_absolute_difference_as_percent_of_the_mean_size": 111.3, "mean_absolute_difference_in_changes_between_members_as_percent_of_their_mean_size": 18.3}}}, {"quantity": "the tetragonal (P4₂/nmc) phase's energy over the polar phase's, in meV per formula unit", "methods_and_checks": ["DFT, from structures that the learned potential PET-MAD proposed. Each semilocal functional has its own relaxations, and any other method is a single point on those of r²SCAN+rVV10. The nearest checks against measurements follow, for r²SCAN+rVV10. The tetragonal phase's energy over the monoclinic's at 0 K, against the heats of that change in hot HfO2 and ZrO2: 28% too high on 2 values (mark 30%); the change is 98% off. This missed our marks. Whether the dopants with which one lab found a high remanent polarisation (Y, La, Sr, Ba, Nd, Sm and Er) favour polar over monoclinic HfO2, at 6.25%, more than those with a low one (Al, Ga, In, Mg, Co and Ni): 42 of 42 pairs go the right way. This met our marks. The order within either group wasn't tested. Which way HfO2's phases move with more Y, Sr, Ba, Mg or Ce, against experiment: 5 of 6 go the right way. This met our marks. The wrong one is Mg's."], "members": [{"member": "Al", "r²SCAN+rVV10": 1.7, "r²SCAN": 5.2, "PBEsol": 3.3, "LDA": -9.5, "HSE06": 7.1}, {"member": "Ga", "r²SCAN+rVV10": 5.3, "r²SCAN": 7.4, "PBEsol": 7.3, "LDA": -6.7, "HSE06": 11.4}, {"member": "Sc", "r²SCAN+rVV10": 33.0, "r²SCAN": 36.2, "PBEsol": 31.6, "LDA": 16.5, "HSE06": 37.5}, {"member": "Y", "r²SCAN+rVV10": 26.2, "r²SCAN": 29.8, "PBEsol": 25.6, "LDA": 9.6, "HSE06": 31.6}, {"member": "La", "r²SCAN+rVV10": 17.5, "r²SCAN": 21.4, "PBEsol": 15.9, "LDA": 0.8, "HSE06": 22.6}, {"member": "Gd", "r²SCAN+rVV10": 23.6, "r²SCAN": 27.6, "PBEsol": 22.7, "LDA": 6.9, "HSE06": 28.7}], "agreement": {"margin": 2.0, "all methods": {"on_each_member's_sign": {"agree": 3, "disagree": 2, "too_close_to_tell": 1}, "on_each_pair's_order": {"agree": 15, "disagree": 0}}, "r²SCAN against r²SCAN+rVV10": {"on_each_member's_sign": {"agree": 5, "disagree": 0, "too_close_to_tell": 1}, "on_each_pair's_order": {"agree": 15, "disagree": 0}, "mean_difference": 3.38, "mean_absolute_difference_as_percent_of_the_mean_size": 18.9, "mean_absolute_difference_in_changes_between_members_as_percent_of_their_mean_size": 5.2}, "PBEsol against r²SCAN+rVV10": {"on_each_member's_sign": {"agree": 5, "disagree": 0, "too_close_to_tell": 1}, "on_each_pair's_order": {"agree": 15, "disagree": 0}, "mean_difference": -0.15, "mean_absolute_difference_as_percent_of_the_mean_size": 7.5, "mean_absolute_difference_in_changes_between_members_as_percent_of_their_mean_size": 12.1}, "LDA against r²SCAN+rVV10": {"on_each_member's_sign": {"agree": 3, "disagree": 1, "too_close_to_tell": 2}, "on_each_pair's_order": {"agree": 15, "disagree": 0}, "mean_difference": -15.0, "mean_absolute_difference_as_percent_of_the_mean_size": 83.6, "mean_absolute_difference_in_changes_between_members_as_percent_of_their_mean_size": 18.5}, "HSE06 against r²SCAN+rVV10": {"on_each_member's_sign": {"agree": 5, "disagree": 0, "too_close_to_tell": 1}, "on_each_pair's_order": {"agree": 15, "disagree": 0}, "mean_difference": 5.27, "mean_absolute_difference_as_percent_of_the_mean_size": 29.5, "mean_absolute_difference_in_changes_between_members_as_percent_of_their_mean_size": 4.1}}}, {"quantity": "the polar phase's gap, in eV", "methods_and_checks": ["DFT, from structures that the learned potential PET-MAD proposed. Each semilocal functional has its own relaxations, and any other method is a single point on those of r²SCAN+rVV10. The gap counts a defect's level. The nearest checks against measurements follow. The HSE06 gap, against a film of Hf0.5Zr0.5O2: 6% too high on 1 value (mark 10%). This met our marks."], "members": [{"member": "Al", "r²SCAN+rVV10": 4.44, "r²SCAN": 4.46, "PBEsol": 3.91, "LDA": 3.91, "HSE06": 5.57}, {"member": "Ga", "r²SCAN+rVV10": 4.45, "r²SCAN": 4.46, "PBEsol": 3.91, "LDA": 3.91, "HSE06": 5.58}, {"member": "Sc", "r²SCAN+rVV10": 4.4, "r²SCAN": 4.4, "PBEsol": 3.87, "LDA": 3.9, "HSE06": 5.53}, {"member": "Y", "r²SCAN+rVV10": 4.43, "r²SCAN": 4.43, "PBEsol": 3.89, "LDA": 3.92, "HSE06": 5.54}, {"member": "La", "r²SCAN+rVV10": 4.38, "r²SCAN": 4.4, "PBEsol": 3.86, "LDA": 3.86, "HSE06": 5.5}, {"member": "Gd", "r²SCAN+rVV10": 4.42, "r²SCAN": 4.43, "PBEsol": 3.88, "LDA": 3.9, "HSE06": 5.53}], "agreement": {"margin": 0.03, "all methods": {"on_each_member's_sign": {"agree": 6, "disagree": 0}, "on_each_pair's_order": {"agree": 2, "disagree": 0, "too_close_to_tell": 13}}, "r²SCAN against r²SCAN+rVV10": {"on_each_member's_sign": {"agree": 6, "disagree": 0}, "on_each_pair's_order": {"agree": 4, "disagree": 0, "too_close_to_tell": 11}, "mean_difference": 0.01, "mean_absolute_difference_as_percent_of_the_mean_size": 0.2, "mean_absolute_difference_in_changes_between_members_as_percent_of_their_mean_size": 33.3}, "PBEsol against r²SCAN+rVV10": {"on_each_member's_sign": {"agree": 6, "disagree": 0}, "on_each_pair's_order": {"agree": 4, "disagree": 0, "too_close_to_tell": 11}, "mean_difference": -0.533, "mean_absolute_difference_as_percent_of_the_mean_size": 12.1, "mean_absolute_difference_in_changes_between_members_as_percent_of_their_mean_size": 29.2}, "LDA against r²SCAN+rVV10": {"on_each_member's_sign": {"agree": 6, "disagree": 0}, "on_each_pair's_order": {"agree": 4, "disagree": 0, "too_close_to_tell": 11}, "mean_difference": -0.52, "mean_absolute_difference_as_percent_of_the_mean_size": 11.8, "mean_absolute_difference_in_changes_between_members_as_percent_of_their_mean_size": 54.2}, "HSE06 against r²SCAN+rVV10": {"on_each_member's_sign": {"agree": 6, "disagree": 0}, "on_each_pair's_order": {"agree": 5, "disagree": 0, "too_close_to_tell": 10}, "mean_difference": 1.12, "mean_absolute_difference_as_percent_of_the_mean_size": 25.4, "mean_absolute_difference_in_changes_between_members_as_percent_of_their_mean_size": 35.4}}}, {"quantity": "the barrier to uniform reversal by the tetragonal structure, in meV per formula unit", "methods_and_checks": ["DFT, from structures that the learned potential PET-MAD proposed. Each semilocal functional has its own relaxations, and any other method is a single point on those of r²SCAN+rVV10. A barrier is its top over the starting state, so it leaves out the larger climb from any lower structure on the way. Barriers have no measured values. The nearest checks against measurements follow, for r²SCAN+rVV10. The steepest slope of a uniform reversal's energy against its polarisation, on the route where it's least, against the coercive fields along c of (111) HfO2 films with Ce, Y or Zr: 7.7 times as large on 5 values (mark 50%). This missed our marks. Films switch by nuclei and moving walls."], "members": [{"member": "Al", "r²SCAN+rVV10": 42.5, "r²SCAN": 41.9, "PBEsol": 41.7, "LDA": 41.8, "HSE06": 42.6}, {"member": "Ga", "r²SCAN+rVV10": 36.7, "r²SCAN": 34.6, "PBEsol": 36.8, "LDA": 37.5, "HSE06": 36.0}, {"member": "Sc", "r²SCAN+rVV10": 46.5, "r²SCAN": 46.2, "PBEsol": 45.2, "LDA": 41.3, "HSE06": 46.2}, {"member": "Y", "r²SCAN+rVV10": 43.2, "r²SCAN": 42.1, "PBEsol": 41.9, "LDA": 38.9, "HSE06": 42.0}, {"member": "La", "r²SCAN+rVV10": 37.9, "r²SCAN": 37.0, "PBEsol": 35.8, "LDA": 32.7, "HSE06": 37.3}, {"member": "Gd", "r²SCAN+rVV10": 37.1, "r²SCAN": 36.6, "PBEsol": 36.2, "LDA": 32.3, "HSE06": 37.2}], "agreement": {"margin": 2.0, "all methods": {"on_each_member's_sign": {"agree": 6, "disagree": 0}, "on_each_pair's_order": {"agree": 9, "disagree": 1, "too_close_to_tell": 5}}, "r²SCAN against r²SCAN+rVV10": {"on_each_member's_sign": {"agree": 6, "disagree": 0}, "on_each_pair's_order": {"agree": 11, "disagree": 0, "too_close_to_tell": 4}, "mean_difference": -0.917, "mean_absolute_difference_as_percent_of_the_mean_size": 2.3, "mean_absolute_difference_in_changes_between_members_as_percent_of_their_mean_size": 15.4}, "PBEsol against r²SCAN+rVV10": {"on_each_member's_sign": {"agree": 6, "disagree": 0}, "on_each_pair's_order": {"agree": 11, "disagree": 0, "too_close_to_tell": 4}, "mean_difference": -1.05, "mean_absolute_difference_as_percent_of_the_mean_size": 2.7, "mean_absolute_difference_in_changes_between_members_as_percent_of_their_mean_size": 17.9}, "LDA against r²SCAN+rVV10": {"on_each_member's_sign": {"agree": 6, "disagree": 0}, "on_each_pair's_order": {"agree": 9, "disagree": 0, "too_close_to_tell": 6}, "mean_difference": -3.23, "mean_absolute_difference_as_percent_of_the_mean_size": 8.6, "mean_absolute_difference_in_changes_between_members_as_percent_of_their_mean_size": 61.2}, "HSE06 against r²SCAN+rVV10": {"on_each_member's_sign": {"agree": 6, "disagree": 0}, "on_each_pair's_order": {"agree": 11, "disagree": 0, "too_close_to_tell": 4}, "mean_difference": -0.433, "mean_absolute_difference_as_percent_of_the_mean_size": 1.2, "mean_absolute_difference_in_changes_between_members_as_percent_of_their_mean_size": 12.8}}}, {"quantity": "the barrier to uniform reversal across the cation planes, in meV per formula unit", "methods_and_checks": ["DFT, from structures that the learned potential PET-MAD proposed. Each semilocal functional has its own relaxations, and any other method is a single point on those of r²SCAN+rVV10. A barrier is its top over the starting state, so it leaves out the larger climb from any lower structure on the way. Barriers have no measured values. The nearest checks against measurements follow, for r²SCAN+rVV10. The steepest slope of a uniform reversal's energy against its polarisation, on the route where it's least, against the coercive fields along c of (111) HfO2 films with Ce, Y or Zr: 7.7 times as large on 5 values (mark 50%). This missed our marks. Films switch by nuclei and moving walls."], "members": [{"member": "Al", "r²SCAN+rVV10": 121.8, "r²SCAN": 136.1, "PBEsol": 123.9, "LDA": 119.0, "HSE06": 155.1}, {"member": "Ga", "r²SCAN+rVV10": 117.4, "r²SCAN": 131.4, "PBEsol": 121.8, "LDA": 117.6, "HSE06": 151.4}, {"member": "Sc", "r²SCAN+rVV10": 123.4, "r²SCAN": 134.9, "PBEsol": 127.8, "LDA": 125.7, "HSE06": 154.3}, {"member": "Y", "r²SCAN+rVV10": 126.0, "r²SCAN": 137.9, "PBEsol": 131.6, "LDA": 129.8, "HSE06": 158.0}, {"member": "La", "r²SCAN+rVV10": 133.4, "r²SCAN": 144.3, "PBEsol": 136.4, "LDA": 136.4, "HSE06": 163.5}, {"member": "Gd", "r²SCAN+rVV10": 134.6, "r²SCAN": 146.5, "PBEsol": 139.0, "LDA": 137.2, "HSE06": 166.9}], "agreement": {"margin": 2.0, "all methods": {"on_each_member's_sign": {"agree": 6, "disagree": 0}, "on_each_pair's_order": {"agree": 11, "disagree": 0, "too_close_to_tell": 4}}, "r²SCAN against r²SCAN+rVV10": {"on_each_member's_sign": {"agree": 6, "disagree": 0}, "on_each_pair's_order": {"agree": 12, "disagree": 0, "too_close_to_tell": 3}, "mean_difference": 12.4, "mean_absolute_difference_as_percent_of_the_mean_size": 9.8, "mean_absolute_difference_in_changes_between_members_as_percent_of_their_mean_size": 19.9}, "PBEsol against r²SCAN+rVV10": {"on_each_member's_sign": {"agree": 6, "disagree": 0}, "on_each_pair's_order": {"agree": 13, "disagree": 0, "too_close_to_tell": 2}, "mean_difference": 3.98, "mean_absolute_difference_as_percent_of_the_mean_size": 3.2, "mean_absolute_difference_in_changes_between_members_as_percent_of_their_mean_size": 17.6}, "LDA against r²SCAN+rVV10": {"on_each_member's_sign": {"agree": 6, "disagree": 0}, "on_each_pair's_order": {"agree": 12, "disagree": 0, "too_close_to_tell": 3}, "mean_difference": 1.52, "mean_absolute_difference_as_percent_of_the_mean_size": 1.9, "mean_absolute_difference_in_changes_between_members_as_percent_of_their_mean_size": 33.8}, "HSE06 against r²SCAN+rVV10": {"on_each_member's_sign": {"agree": 6, "disagree": 0}, "on_each_pair's_order": {"agree": 13, "disagree": 0, "too_close_to_tell": 2}, "mean_difference": 32.1, "mean_absolute_difference_as_percent_of_the_mean_size": 25.5, "mean_absolute_difference_in_changes_between_members_as_percent_of_their_mean_size": 21.9}}}, {"quantity": "the barrier on the lowest free path found, in meV per formula unit", "methods_and_checks": ["DFT, from structures that the learned potential PET-MAD proposed. Each semilocal functional has its own relaxations, and any other method is a single point on those of r²SCAN+rVV10. A barrier is its top over the starting state, so it leaves out the larger climb from any lower structure on the way. On a free path the rows of atoms needn't reverse in step, so its barrier depends on the cell's size. The main method is r²SCAN+rVV10. The other methods have only the saddle that is highest in the main one. Barriers have no measured values. The nearest checks against measurements follow, for r²SCAN+rVV10. The steepest slope of a uniform reversal's energy against its polarisation, on the route where it's least, against the coercive fields along c of (111) HfO2 films with Ce, Y or Zr: 7.7 times as large on 5 values (mark 50%). This missed our marks. Films switch by nuclei and moving walls."], "members": [{"member": "Al", "r²SCAN+rVV10": 33.5, "r²SCAN": 31.2, "PBEsol": 35.0, "LDA": 35.5, "HSE06": 32.2}, {"member": "Ga", "note": "Its rows are in step at its top.", "r²SCAN+rVV10": 33.8, "r²SCAN": 31.6, "PBEsol": 33.3, "LDA": 34.1, "HSE06": 32.1}, {"member": "Sc", "r²SCAN+rVV10": 44.5, "r²SCAN": 49.7, "PBEsol": 45.3, "LDA": 44.5}, {"member": "Y", "note": "Its rows are in step at its top.", "r²SCAN+rVV10": 40.9, "r²SCAN": 40.2, "PBEsol": 39.5, "LDA": 35.9, "HSE06": 39.9}, {"member": "La", "note": "Its rows are in step at its top.", "r²SCAN+rVV10": 35.6, "r²SCAN": 34.7, "PBEsol": 33.4, "LDA": 30.0, "HSE06": 34.5}, {"member": "Gd", "r²SCAN+rVV10": 35.1, "r²SCAN": 34.8, "PBEsol": 34.3, "LDA": 29.6, "HSE06": 35.2}]}, {"quantity": "the polarisation that reverses by the tetragonal structure, in μC/cm²", "methods_and_checks": ["DFT, from structures that the learned potential PET-MAD proposed. Each semilocal functional has its own relaxations, and any other method is a single point on those of r²SCAN+rVV10. The nearest checks against measurements follow, for r²SCAN+rVV10. The polarisation by the tetragonal route, against spontaneous ones inferred from Y-doped HfO2 films: 12% off on 3 values (mark 20%). This met our marks. That polarisation, against √3 times the remanent one of (111) HfO2 films with Ce, Y or Zr: 2.1 times as large on 5 values (mark 20%); the changes are 46% off; 2 of 2 go the right way. This missed our marks. A remanent value counts only the part of a film that is polar and switches."], "members": [{"member": "Al", "r²SCAN+rVV10": 44.3, "r²SCAN": 41.4, "PBEsol": 45.8, "LDA": 48.7}, {"member": "Ga", "r²SCAN+rVV10": 44.9, "r²SCAN": 42.4, "PBEsol": 46.0, "LDA": 48.5}, {"member": "Sc", "r²SCAN+rVV10": 50.9, "r²SCAN": 49.0, "PBEsol": 51.6, "LDA": 53.4}, {"member": "Y", "r²SCAN+rVV10": 49.7, "r²SCAN": 47.8, "PBEsol": 50.4, "LDA": 52.2}, {"member": "La", "r²SCAN+rVV10": 47.6, "r²SCAN": 45.6, "PBEsol": 48.2, "LDA": 49.9}, {"member": "Gd", "r²SCAN+rVV10": 49.4, "r²SCAN": 47.4, "PBEsol": 50.0, "LDA": 51.8}], "agreement": {"margin": 0.3, "all methods": {"on_each_member's_sign": {"agree": 6, "disagree": 0}, "on_each_pair's_order": {"agree": 13, "disagree": 0, "too_close_to_tell": 2}}, "r²SCAN against r²SCAN+rVV10": {"on_each_member's_sign": {"agree": 6, "disagree": 0}, "on_each_pair's_order": {"agree": 14, "disagree": 0, "too_close_to_tell": 1}, "mean_difference": -2.2, "mean_absolute_difference_as_percent_of_the_mean_size": 4.6, "mean_absolute_difference_in_changes_between_members_as_percent_of_their_mean_size": 13.8}, "PBEsol against r²SCAN+rVV10": {"on_each_member's_sign": {"agree": 6, "disagree": 0}, "on_each_pair's_order": {"agree": 13, "disagree": 0, "too_close_to_tell": 2}, "mean_difference": 0.867, "mean_absolute_difference_as_percent_of_the_mean_size": 1.8, "mean_absolute_difference_in_changes_between_members_as_percent_of_their_mean_size": 12.2}, "LDA against r²SCAN+rVV10": {"on_each_member's_sign": {"agree": 6, "disagree": 0}, "on_each_pair's_order": {"agree": 13, "disagree": 0, "too_close_to_tell": 2}, "mean_difference": 2.95, "mean_absolute_difference_as_percent_of_the_mean_size": 6.2, "mean_absolute_difference_in_changes_between_members_as_percent_of_their_mean_size": 28.7}}}, {"quantity": "the polarisation that reverses across the cation planes, in μC/cm²", "methods_and_checks": ["DFT, from structures that the learned potential PET-MAD proposed. Each semilocal functional has its own relaxations, and any other method is a single point on those of r²SCAN+rVV10. The nearest checks against measurements follow, for r²SCAN+rVV10. The polarisation by the tetragonal route, against spontaneous ones inferred from Y-doped HfO2 films: 12% off on 3 values (mark 20%). This met our marks. That polarisation, against √3 times the remanent one of (111) HfO2 films with Ce, Y or Zr: 2.1 times as large on 5 values (mark 20%); the changes are 46% off; 2 of 2 go the right way. This missed our marks. A remanent value counts only the part of a film that is polar and switches."], "members": [{"member": "Al", "r²SCAN+rVV10": 71.5, "r²SCAN": 73.4, "PBEsol": 70.8, "LDA": 70.2}, {"member": "Ga", "r²SCAN+rVV10": 70.7, "r²SCAN": 72.4, "PBEsol": 70.1, "LDA": 69.7}, {"member": "Sc", "r²SCAN+rVV10": 64.7, "r²SCAN": 66.0, "PBEsol": 64.6, "LDA": 64.6}, {"member": "Y", "r²SCAN+rVV10": 64.6, "r²SCAN": 65.9, "PBEsol": 64.5, "LDA": 64.4}, {"member": "La", "r²SCAN+rVV10": 66.4, "r²SCAN": 67.8, "PBEsol": 66.5, "LDA": 66.6}, {"member": "Gd", "r²SCAN+rVV10": 65.6, "r²SCAN": 67.0, "PBEsol": 65.5, "LDA": 65.6}], "agreement": {"margin": 0.3, "all methods": {"on_each_member's_sign": {"agree": 6, "disagree": 0}, "on_each_pair's_order": {"agree": 14, "disagree": 0, "too_close_to_tell": 1}}, "r²SCAN against r²SCAN+rVV10": {"on_each_member's_sign": {"agree": 6, "disagree": 0}, "on_each_pair's_order": {"agree": 14, "disagree": 0, "too_close_to_tell": 1}, "mean_difference": 1.5, "mean_absolute_difference_as_percent_of_the_mean_size": 2.2, "mean_absolute_difference_in_changes_between_members_as_percent_of_their_mean_size": 7.9}, "PBEsol against r²SCAN+rVV10": {"on_each_member's_sign": {"agree": 6, "disagree": 0}, "on_each_pair's_order": {"agree": 14, "disagree": 0, "too_close_to_tell": 1}, "mean_difference": -0.25, "mean_absolute_difference_as_percent_of_the_mean_size": 0.4, "mean_absolute_difference_in_changes_between_members_as_percent_of_their_mean_size": 10.3}, "LDA against r²SCAN+rVV10": {"on_each_member's_sign": {"agree": 6, "disagree": 0}, "on_each_pair's_order": {"agree": 14, "disagree": 0, "too_close_to_tell": 1}, "mean_difference": -0.4, "mean_absolute_difference_as_percent_of_the_mean_size": 0.7, "mean_absolute_difference_in_changes_between_members_as_percent_of_their_mean_size": 19.9}}}]}